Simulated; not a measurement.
{"formula": "Cr6AlSn", "space_group": "R-3", "property": "altermagnetism and spin splitting", "method": {"name": "r²SCAN", "program": "dft", "known_error": "Its classing of a given order agreed with a second analysis for all 137 antiferromagnets in our tests, so it is as sure as the calculated order and structure."}, "notes": ["The values leave out spin–orbit coupling.", "The remaining notes are on the crystal's structure and ground state.", "r²SCAN puts the magnetic metals Cr, Fe and Co too low in energy beside many of their compounds, so one that has been made can seem unstable, most of all where that element is among its competing phases. r²SCAN puts grey tin, the reference for Sn, about 0.1 eV per atom too far below white tin, the metal (against the real difference in Mehl et al., arXiv:2010.07168). So a metal's formation energy can be about 0.1 eV too high for each Sn atom, as our fit to measured intermetallics also finds, with a wide scatter. That changes its energy above the hull only where elemental Sn is a competing phase.", "r²SCAN can give a metal moments that are too large, or that the real one lacks, and can choose the wrong order.", "r²SCAN's large moments on Cr made several metals' volumes over 5% too large in our tests."], "structure": {"cell": {"a": 7.132, "c": 8.53}, "sites": [["Cr", "18f", 0.0077, 0.2725, 0.7503], ["Al", "3a", 0, 0, 0], ["Sn", "3b", 0, 0, 0.5]], "relaxed_in": "r²SCAN", "starting_structure": "a guess, made by putting other elements into a structure that a learned potential had relaxed, and scaling its cell"}, "values": {"is_altermagnet": false, "largest_spin_moment_within_a_sphere_μB": 3.05}, "ground_state": {"method": "r²SCAN", "program": "dft", "energy_above_hull_meV_per_atom": 163, "magnetic_order": "antiferromagnetic"}, "notes_on_the_results": {"notes": ["In the calculated order, spins are opposed in all of the Cr–Cr pairs at 2.44 Å and in all at 2.60 Å. The real crystal's pattern can be another.", "It isn't an altermagnet, since an inversion takes one spin's atoms to the other's, which makes the two spins' bands the same at every k-point. None of the orders that were searched is one.", "The remaining notes are on the crystal's structure and ground state.", "The crystal's relaxation began in space group Pm-3 with 8 atoms in the primitive cell, and didn't keep that symmetry."]}}